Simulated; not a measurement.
{"formula": "ZrZnIn", "space_group": "C2/m", "property": "optical response and colour of a metal", "method": {"name": "r²SCAN", "program": "dft", "known_error": "In our tests on 21 metals, its reflectance near 633 nm missed the measured one by 4 percentage points in the median, but by 19 to 28 in copper, TiN and AuAl₂, and in an earlier test by 38 in VN."}, "notes": ["The spectrum is that of independent particles, without local fields or spin–orbit coupling. The free electrons' damping isn't calculated, but taken as 0.1 eV. The transitions between bands are smeared by 0.1 eV, and their lifetimes, which would smooth peaks and dips, are left out.", "A reflectance is a flat surface's at normal incidence, and the colour is that of its mirror reflection in daylight. They and ε are means over polarisations. The film is free-standing and has that mean ε, and the sunlight is AM1.5G. The sphere is far smaller than the wavelength, and a value for a range is a mean over photon energy. The dip is the lowest clear local minimum from 390 to 750 nm, and its place is only rough.", "The lowest plasmon is taken as the first energy at which ε₁ rises through zero with an ε₂ under 2, or under 5 if that zero is sharp. The strongest peak of energy loss can lie far higher. Over 8 eV ε₁ often grazes zero, so the plasmon can be many eV wide, and another zero could have counted. Its energy hasn't been tested against measurement."], "structure": {"cell": {"a": 10.51, "b": 4.127, "c": 6.896, "beta": 128.22}, "sites": [["Zr", "4i", 0.0723, 0, 0.3287], ["Zn", "4i", 0.357, 0, 0.3295], ["In", "4i", 0.3323, 0, 0.9051]], "relaxed_in": "r²SCAN", "starting_structure": "a calculated one from the Alexandria database"}, "values": {"unscreened_plasma_energy_of_free_electrons_eV": 3.89, "least_unscreened_plasma_energy_over_polarisations_eV": 3.25, "polarisation_of_plasmon_and_onset": "in the direction in which the crystal conducts best", "lowest_plasmon_eV": 14.07, "interband_onset_eV": null, "reflectance_percent": {"450 nm": 44, "550 nm": 45, "633 nm": 48, "650 nm": 49}, "permittivity_at_633_nm": {"ε1": 2.4, "ε2": 16}, "dip_in_reflectance": {"wavelength_nm": 400, "reflectance_percent": 41}, "interband_ε2": {"0.5 eV": 41, "0.75 eV": 37, "1 eV": 22, "1.25 eV": 20, "1.5 eV": 22, "2 eV": 16, "3 eV": 13, "5 eV": 13}, "colour_CIELAB": {"L*": 73, "a*": 0, "b*": 2, "C*": 2}, "sunlight_absorbed_by_an_opaque_piece_percent": 48, "daylight_through_a_10_nm_film_percent": 29, "width_of_hyperbolic_range_eV": 0.0, "absorption_of_a_small_sphere_in_water_um2_per_um3": {"400 to 700 nm": 15, "700 to 1350 nm": 6.3}, "mean_interband_ε2_from_800_to_2500_nm": 27}, "ground_state": {"method": "r²SCAN", "program": "dft", "energy_above_hull_meV_per_atom": 41, "magnetic_order": "none"}, "notes_on_the_results": {"notes": ["The free electrons' plasma energy is 3.89 eV (4.5 at 17° from c, 3.8 at 55° from a and 3.2 along b). The plasmon is given for light polarised in the direction in which the crystal conducts best. That polarisation's ε₁ first rises through zero at 1.29 eV, but with an ε₂ of 12 that is too damped to count as a plasmon. The lowest zero that is sharp, or has little loss, is the plasmon at 14.07 eV.", "Up to 8 eV, the mean ε₂ of the transitions between bands has a local peak of 16 at 4.5 eV. For light polarised in the direction in which the crystal conducts best, the ε₂ of the transitions between bands is already over 1 at 0.3 eV, the lowest energy that is looked at, so no onset is given. A clear window, in which it stays under 1 just above the plasmon, is looked for only where the plasmon lies under 5 eV.", "At 633 nm, by axis, ε is −1.1 + 18i at 11° from a, 3.9 + 16i at 28° from c and 4.5 + 15i along b. Depending on the polarisation, the reflectance runs from 45 to 52%, a contrast of 8 points by the unrounded values.", "The absorption of a small sphere of it in water has no strong, clear peak between 0.5 and 5 eV, but rises to 41 μm² per μm³ by 5 eV. The sphere's plasmon needs ε₁ near −3.5 and a small ε₂.", "From 1.61 eV to 2.76 eV, ε₁ is negative for one polarisation and positive for another, and that is the widest of several such stretches. But to count as hyperbolic it has to be larger in size than ε₂ in both, and no such range is 0.05 eV wide. Within that stretch it comes nearest at 1.76 eV, where ε is −2.5 + 21i at 10° from a and 5.1 + 18i at 28° from c.", "The remaining notes are on the crystal's structure and ground state.", "Another structure of this formula, one from OQMD in space group Cmmm, lies 13 meV per atom below the crystal."]}, "run_times": {"this_property": ["r²SCAN single point with independent-particle optics (6 atoms, 480 k-points, 240-point k-mesh for the optics, 83 bands, k·p interpolation between the k-points): 97 s on 4 vCPUs (Intel Xeon)."]}}